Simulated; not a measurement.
{"formula": "Co5Zn", "space_group": "C2/m", "property": "Bader charges", "method": {"name": "r²SCAN, with Bader's analysis of the density", "program": "our DFT code", "known_error": "In our tests on over 100 crystals, our DFT code's and VASP's mean charges of an element differed by 0.01 e in the median, and by about 0.3 e at most, in perchlorates, where our DFT code's match a calculation with all the electrons."}, "notes": ["A Bader charge is not an oxidation state: in a salt it's usually smaller, and in an alloy it also counts how the atoms share the space.", "Our own script averages the atoms' charges, and gives any maximum of the density on a bond between two like atoms of a non-metal or metalloid to those atoms.", "Electrons between the atoms, as in an electride, count as an atom's unless the density has a maximum there.", "The remaining notes are on the crystal's structure and ground state.", "r²SCAN puts the magnetic metals Cr, Fe and Co too low in energy beside many of their compounds, so one that has been made can seem unstable, most of all where that element is among its competing phases.", "r²SCAN can give a metal moments that are too large, or that the real one lacks, and can choose the wrong order."], "structure": {"cell": {"a": 10.595, "b": 2.544, "c": 5.138, "beta": 103.98}, "sites": [["Co", "2a", 0, 0, 0], ["Co", "4i", 0.3289, 0, 0.6699], ["Co", "4i", 0.3301, 0, 0.1591], ["Zn", "2c", 0, 0, 0.5]], "relaxed_in": "r²SCAN", "starting_structure": "a calculated one from the Alexandria database"}, "values": {"mean_charges_e": {"Co": -0.02, "Zn": 0.09}, "mean_basin_volumes_Å3": {"Co": 11.2, "Zn": 11.3}}, "ground_state": {"method": "r²SCAN", "program": "our DFT code", "energy_above_hull_meV_per_atom": 48, "magnetic_order": "ferromagnetic"}, "run_times": {"this_property": ["Our DFT code, r²SCAN single point with Bader charges (6 atoms, 1,280 k-points, spin-polarised): 42 s on 16 vCPUs (AMD EPYC)."]}}